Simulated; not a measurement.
{"material": "Ag(001) on YAlO₃(100) (orthorhombic perovskite structure)", "family": "metal films on oxides and halides", "design": {"metal": "Ag(001)", "substrate": "YAlO3(100)"}, "interface": "Ag(001) on YAlO₃(100) (orthorhombic perovskite structure)", "metal_structure": "fcc", "model": "A clean film on a clean face, at 0 K. It is strained to a common cell with at least six of its atoms to a layer, and never to a smaller one or a multiple of that, even where the two lattices match, so it usually meets the face at many different sites. The work of adhesion is the work to part them, or twice the metal's surface energy if that is less. The contact angle follows from it by the Young–Dupré equation.", "method": "r²SCAN+rVV10 with PAW at 450 eV, in the DFT code. The learned potential PET-MAD searched for the face's reconstruction and the film's placing, and DFT relaxed the lowest that it found, with the ceramic's lower half held and the film's outer layers rigid. There is no dipole correction. Each material's crystal and surface energy, and an insulator's band edges, were calculated once beforehand, and aren't among this design's timed runs.", "check_against_measurements": {"summary": "The work of adhesion was compared with published wetting, mostly read at second hand (Harding 1970, Ogino 1973, Li 1992, Gladkikh 2015, and others). Nearly all is of liquid drops, whose works were divided by 0.78, the median ratio of the liquids' measured tensions to the calculated surface energies. On 46 pairs, changes were 0.73 J/m² off, against 0.84 for predicting none, but changes of substrate alone were no better than predicting none, and Fe, Co and Ni on silica came out about 1 J/m² too low. So the least change is supported only for a change of metal. A single contact angle, fitted to all pairs, does better, at 0.60. Pairs that reacted in the laboratory were left out, though some are allowed here, such as Ti on MgO. The angle was not scored, and the height and the barrier are unchecked. Three pairs that were found later, on Y₂O₃ and BaTiO₃, were missed by 0.4 to 0.6 J/m², and leave those figures nearly as they are. Only 16 of the listed crystals were compared, so the rest are unchecked, as are films of Sb, Bi and compounds.", "properties": {"work of adhesion": {"bar": "missed, with an error in a change of 0.73 J/m² where at most 0.45 was allowed, and 73% of signs right where 80% were needed", "least_change_taken_as_resolved": "0.8 J/m²"}}, "failed": {"a work of adhesion's change between two substrates": "an error in a change of 0.68 J/m², against a bar of 0.45 and 0.60 for predicting no change"}}, "work_of_adhesion_J_per_m2": 0.96, "work_to_part_J_per_m2": 0.96, "work_to_part_before_sides_relax_J_per_m2": 1.04, "work_to_part_by_PET_MAD_J_per_m2": 0.63, "given_back_as_sides_relax_J_per_m2": {"film": 0.01, "ceramic": 0.07}, "contact_angle_degrees": 105, "metal_surface_energy_J_per_m2": 1.29, "ceramic_surface_energy_mean_of_both_faces_J_per_m2": 1.93, "first_layer_above_highest_ceramic_atom_angstrom": 2.17, "first_layer_to_nearest_ceramic_atom": {"Ag–O": {"least_angstrom": 2.26, "mean_angstrom": 2.75, "film_atoms": 9, "film_atoms_near_the_least": 4, "near_means_within_angstrom": 0.35}, "Ag–Y": {"least_angstrom": 3.08, "mean_angstrom": 3.5, "film_atoms": 9, "film_atoms_near_the_least": 4, "near_means_within_angstrom": 0.35}, "Ag–Al": {"least_angstrom": 3.32, "mean_angstrom": 3.69, "film_atoms": 9, "film_atoms_near_the_least": 4, "near_means_within_angstrom": 0.35}}, "in_the_top_angstrom_of_a_cell_of_the_bare_face": "4 O, 1 Y and 2 Al", "area_angstrom2": 76.1, "film_principal_strains": [0.0407, -0.0216], "angle_as_laid_between_film_shortest_in_plane_bond_and_face_shortest_repeat_degrees": 35.5, "k_mesh": [3, 3, 1], "electron_barrier_with_HSE06_edges_eV": 3.18, "ceramic_HSE06_gap_on_its_mesh_eV": 7.38, "barrier_range_over_the_middle_atoms_eV": 0.27, "barrier_definition": "The bulk's HSE06 conduction edge, lined up on the electrostatic potential at the slab's middle atoms, less the slab's r²SCAN+rVV10 Fermi level. The range is the span of those atoms' line-ups. That span is between single sites of a thin, relaxed slab, and isn't the mean's error. In 173 test designs the innermost atoms alone moved the mean by at most about 0.25 eV.", "bulk_HSE06_and_r2SCAN_edges_seconds_on_16_CPUs": 37, "crystals": ["YAlO₃ is indexed in Pnma, with a = 5.310 Å, b = 7.362 Å, c = 5.168 Å, as DFT relaxed it. It started from the Materials Project's entry mp-3792, which PET-MAD relaxed first."], "structure_relaxed_by_PET_MAD": {"cell_angstrom": [[-7.362, 5.168, 0.0], [-7.362, -5.168, 0.0], [0.0, 0.0, 29.186]], "elements": ["O", "O", "O", "O", "Y", "Y", "O", "O", "Al", "Al", "Al", "Al", "O", "O", "Y", "Y", "O", "O", "O", "O", "O", "O", "O", "O", "Y", "Y", "O", "O", "Al", "Al", "Al", "Al", "O", "O", "Y", "Y", "O", "O", "O", "O", "O", "O", "O", "O", "Y", "Y", "O", "O", "Al", "Al", "Al", "Al", "O", "O", "Y", "Y", "O", "O", "O", "O", "O", "O", "O", "O", "Y", "Y", "O", "O", "Al", "Al", "Al", "Al", "O", "O", "Y", "Y", "O", "O", "O", "O", "Ag", "Ag", "Ag", "Ag", "Ag", "Ag", "Ag", "Ag", "Ag", "Ag", "Ag", "Ag", "Ag", "Ag", "Ag", "Ag", "Ag", "Ag", "Ag", "Ag", "Ag", "Ag", "Ag", "Ag", "Ag", "Ag", "Ag", "Ag", "Ag", "Ag", "Ag", "Ag", "Ag", "Ag", "Ag", "Ag"], "positions_angstrom": [[-7.246, 1.644, 5.5], [-7.246, -3.524, 5.5], [-3.8, 1.644, 5.5], [-11.162, 1.644, 5.5], [-9.204, -2.726, 6.146], [-9.204, 2.442, 6.146], [-12.885, -0.428, 6.19], [-5.522, -0.428, 6.19], [-7.26, -5.041, 6.499], [-7.26, 0.127, 6.499], [-3.785, 0.127, 6.499], [-11.147, 0.127, 6.499], [-1.841, 0.217, 6.425], [-9.203, 0.217, 6.425], [-5.522, 2.555, 6.552], [-5.522, -2.613, 6.552], [-10.752, -1.499, 7.439], [-3.39, -1.499, 7.439], [-7.655, -1.499, 7.439], [-7.655, 3.669, 7.439], [-4.002, 1.036, 8.054], [-11.364, 1.036, 8.054], [-7.042, 1.036, 8.054], [-7.042, -4.132, 8.054], [-9.203, -0.115, 8.748], [-1.841, -0.115, 8.748], [-5.522, 3.032, 8.93], [-5.522, -2.137, 8.93], [-7.33, -2.571, 9.038], [-7.33, 2.597, 9.038], [-3.714, 2.597, 9.038], [-3.714, -2.571, 9.038], [-9.203, -2.997, 9.087], [-9.203, 2.172, 9.087], [-5.522, 0.053, 9.427], [-12.884, 0.053, 9.427], [-7.685, -1.067, 10.169], [-7.685, 4.102, 10.169], [-10.72, -1.067, 10.169], [-3.358, -1.067, 10.169], [-7.052, 1.523, 10.692], [-7.05, -3.645, 10.69], [-3.994, 1.524, 10.692], [-11.356, 1.524, 10.692], [-9.204, -2.538, 11.368], [-9.203, 2.627, 11.362], [-12.884, -0.429, 11.695], [-5.521, -0.422, 11.693], [-0.018, -0.009, 11.774], [-7.384, -0.01, 11.778], [-3.661, -0.009, 11.773], [-11.025, -0.008, 11.779], [-1.839, 0.438, 11.908], [-9.206, 0.437, 11.916], [-5.522, 2.479, 12.078], [-5.522, -2.684, 12.074], [-10.717, -1.568, 12.785], [-3.336, -1.562, 12.786], [-7.699, -1.562, 12.787], [-7.696, 3.594, 12.778], [-3.986, 1.043, 13.442], [-11.359, 1.05, 13.449], [-7.065, 1.037, 13.448], [-7.05, -4.122, 13.441], [-9.202, -0.046, 14.223], [-1.846, -0.034, 14.202], [-5.525, 2.857, 14.383], [-5.52, -2.261, 14.351], [-7.437, -2.493, 14.338], [-7.46, 2.66, 14.334], [-10.948, -2.501, 14.338], [-3.6, -2.489, 14.338], [-9.198, -3.038, 14.628], [-9.212, 2.119, 14.671], [-5.515, -0.065, 14.838], [-12.894, -0.099, 14.827], [-7.548, -1.009, 15.404], [-7.549, 4.17, 15.335], [-10.876, -0.995, 15.362], [-3.514, -0.99, 15.387], [-12.549, -2.711, 17.489], [-14.996, -0.857, 17.592], [-16.591, -3.218, 17.524], [-18.327, -5.462, 17.568], [-17.5, 0.849, 17.565], [-19.04, -1.517, 17.597], [-20.703, -3.749, 17.57], [-14.184, -4.916, 17.604], [-23.156, -2.082, 17.52], [-10.499, -2.326, 19.553], [-12.947, -0.635, 19.58], [-14.596, -2.904, 19.573], [-16.236, -5.222, 19.567], [-15.422, 1.125, 19.567], [-17.011, -1.194, 19.586], [-18.644, -3.501, 19.583], [-19.488, 0.523, 19.592], [-21.122, -1.765, 19.588], [-12.534, -2.628, 21.648], [-14.988, -0.906, 21.648], [-16.624, -3.203, 21.648], [-18.261, -5.5, 21.648], [-17.442, 0.817, 21.648], [-19.079, -1.48, 21.648], [-20.715, -3.777, 21.648], [-14.17, -4.926, 21.648], [-23.169, -2.054, 21.648], [-10.489, -2.341, 23.686], [-12.943, -0.619, 23.686], [-14.58, -2.916, 23.686], [-16.215, -5.213, 23.686], [-15.398, 1.104, 23.686], [-17.034, -1.193, 23.686], [-18.67, -3.49, 23.686], [-19.488, 0.53, 23.686], [-21.124, -1.767, 23.686]]}, "structure_relaxed_by_DFT": {"cell_angstrom": [[-7.362, 5.168, 0.0], [-7.362, -5.168, 0.0], [0.0, 0.0, 29.186]], "elements": ["O", "O", "O", "O", "Y", "Y", "O", "O", "Al", "Al", "Al", "Al", "O", "O", "Y", "Y", "O", "O", "O", "O", "O", "O", "O", "O", "Y", "Y", "O", "O", "Al", "Al", "Al", "Al", "O", "O", "Y", "Y", "O", "O", "O", "O", "O", "O", "O", "O", "Y", "Y", "O", "O", "Al", "Al", "Al", "Al", "O", "O", "Y", "Y", "O", "O", "O", "O", "O", "O", "O", "O", "Y", "Y", "O", "O", "Al", "Al", "Al", "Al", "O", "O", "Y", "Y", "O", "O", "O", "O", "Ag", "Ag", "Ag", "Ag", "Ag", "Ag", "Ag", "Ag", "Ag", "Ag", "Ag", "Ag", "Ag", "Ag", "Ag", "Ag", "Ag", "Ag", "Ag", "Ag", "Ag", "Ag", "Ag", "Ag", "Ag", "Ag", "Ag", "Ag", "Ag", "Ag", "Ag", "Ag", "Ag", "Ag", "Ag", "Ag"], "positions_angstrom": [[-7.246, 1.644, 5.5], [-7.246, -3.524, 5.5], [-3.8, 1.644, 5.5], [-11.162, 1.644, 5.5], [-9.204, -2.726, 6.146], [-9.204, 2.442, 6.146], [-12.885, -0.428, 6.19], [-5.522, -0.428, 6.19], [-7.26, -5.041, 6.499], [-7.26, 0.127, 6.499], [-3.785, 0.127, 6.499], [-11.147, 0.127, 6.499], [-1.841, 0.217, 6.425], [-9.203, 0.217, 6.425], [-5.522, 2.555, 6.552], [-5.522, -2.613, 6.552], [-10.752, -1.499, 7.439], [-3.39, -1.499, 7.439], [-7.655, -1.499, 7.439], [-7.655, 3.669, 7.439], [-4.002, 1.036, 8.054], [-11.364, 1.036, 8.054], [-7.042, 1.036, 8.054], [-7.042, -4.132, 8.054], [-9.203, -0.115, 8.748], [-1.841, -0.115, 8.748], [-5.522, 3.032, 8.93], [-5.522, -2.137, 8.93], [-7.33, -2.571, 9.038], [-7.33, 2.597, 9.038], [-3.714, 2.597, 9.038], [-3.714, -2.571, 9.038], [-9.203, -2.997, 9.087], [-9.203, 2.172, 9.087], [-5.522, 0.053, 9.427], [-12.884, 0.053, 9.427], [-7.685, -1.067, 10.169], [-7.685, 4.102, 10.169], [-10.72, -1.067, 10.169], [-3.358, -1.067, 10.169], [-7.049, 1.523, 10.672], [-7.05, -3.645, 10.67], [-3.997, 1.524, 10.671], [-11.358, 1.524, 10.67], [-9.205, -2.535, 11.376], [-9.204, 2.631, 11.368], [-12.886, -0.424, 11.679], [-5.522, -0.422, 11.679], [-0.02, -0.0, 11.774], [-7.382, 0.001, 11.775], [-3.664, 0.001, 11.773], [-11.028, 0.002, 11.778], [-1.842, 0.442, 11.886], [-9.205, 0.442, 11.891], [-5.522, 2.486, 12.07], [-5.525, -2.683, 12.065], [-10.723, -1.56, 12.761], [-3.345, -1.555, 12.764], [-7.692, -1.555, 12.764], [-7.692, 3.601, 12.755], [-3.997, 1.051, 13.409], [-11.36, 1.057, 13.408], [-7.058, 1.047, 13.414], [-7.052, -4.117, 13.406], [-9.2, -0.041, 14.213], [-1.851, -0.032, 14.203], [-5.526, 2.867, 14.355], [-5.526, -2.282, 14.33], [-7.445, -2.492, 14.312], [-7.457, 2.67, 14.306], [-10.959, -2.49, 14.315], [-3.601, -2.489, 14.307], [-9.206, -3.027, 14.578], [-9.211, 2.132, 14.616], [-5.522, -0.082, 14.809], [-12.895, -0.087, 14.81], [-7.546, -1.005, 15.36], [-7.543, 4.179, 15.3], [-10.883, -0.978, 15.317], [-3.53, -0.989, 15.341], [-12.525, -2.724, 17.484], [-14.975, -0.868, 17.558], [-16.592, -3.213, 17.498], [-18.286, -5.491, 17.532], [-17.468, 0.844, 17.548], [-19.023, -1.514, 17.548], [-20.675, -3.761, 17.542], [-14.184, -4.91, 17.579], [-23.121, -2.095, 17.464], [-10.472, -2.338, 19.514], [-12.924, -0.645, 19.521], [-14.59, -2.905, 19.532], [-16.221, -5.227, 19.518], [-15.405, 1.122, 19.522], [-17.001, -1.197, 19.538], [-18.631, -3.503, 19.532], [-19.476, 0.51, 19.542], [-21.108, -1.771, 19.535], [-12.525, -2.633, 21.567], [-14.979, -0.91, 21.567], [-16.615, -3.208, 21.567], [-18.251, -5.505, 21.567], [-17.433, 0.812, 21.567], [-19.069, -1.485, 21.567], [-20.705, -3.782, 21.567], [-14.161, -4.93, 21.567], [-23.159, -2.059, 21.567], [-10.48, -2.346, 23.604], [-12.934, -0.623, 23.604], [-14.57, -2.92, 23.604], [-16.206, -5.218, 23.604], [-15.388, 1.1, 23.604], [-17.024, -1.198, 23.604], [-18.66, -3.495, 23.604], [-19.478, 0.525, 23.604], [-21.114, -1.772, 23.604]]}, "run_times": ["search of a film's placings with PET-MAD (116 atoms): 57 s on 16 vCPUs (AMD EPYC).", "r²SCAN+rVV10 relaxation of a slab, 5 runs (36 to 116 atoms): 53 to 322 s each on 16 vCPUs (AMD EPYC).", "r²SCAN+rVV10 levels of a slab (116 atoms): 75 s on 16 vCPUs (AMD EPYC)."]}